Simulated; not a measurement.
{"formula": "Sr2ZnRhO6", "space_group": "R-3", "property": "altermagnetism and spin splitting", "method": {"name": "r²SCAN", "program": "dft", "known_error": "Its classing of a given order agreed with a second analysis for all 137 antiferromagnets in our tests, so it is as sure as the calculated order and structure."}, "notes": ["The remaining notes are on the crystal's structure and ground state.", "r²SCAN can choose the wrong magnetic order, or give one to a crystal that really has none."], "caution": "The crystal's structure or ground state is in some doubt; see the notes after the results.", "structure": {"cell": {"a": 5.608, "c": 13.484}, "sites": [["Sr", "6c", 0, 0, 0.2499], ["Zn", "3a", 0, 0, 0], ["Rh", "3b", 0, 0, 0.5], ["O", "18f", 0.0125, 0.458, 0.2482]], "relaxed_in": "r²SCAN", "starting_structure": "a calculated one from the Alexandria database"}, "values": {"is_altermagnet": false, "largest_spin_moment_within_a_sphere_μB": 1.24}, "ground_state": {"method": "r²SCAN", "program": "dft", "energy_above_hull_meV_per_atom": 0, "magnetic_order": "antiferromagnetic"}, "notes_on_the_results": {"notes": ["In the calculated order, spins are opposed in 2/3 of the Rh–Rh pairs at 5.54 Å and in 2/3 at 5.61 Å. The real crystal's pattern can be another.", "It isn't an altermagnet, since a translation takes one spin's atoms to the other's, which makes the two spins' bands the same at every k-point. None of the orders that were searched is one.", "The remaining notes are on the crystal's structure and ground state.", "Without a U, the gap in r²SCAN of a compound with moments on an open d shell can be several times too narrow.", "The ground state leaves out spin–orbit coupling, which is strong on Rh, and can change or remove the moments, and with them the order and any gap."]}}